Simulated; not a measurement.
{"what": "The least recoil energy that knocks GaCl off a surface, as in sputtering and in the ion step of plasma atomic layer etching", "surface": "GaN(0001), with three Cl for every four top Ga atoms", "kick": "It's given to the group GaCl, led by its Ga, with ligands that it shared with its neighbours, along the outward normal. All its atoms get the same velocity, whereas a real collision usually hits one. Of a recoil of the Ga alone, only 66% would be the motion of the group as a whole, so its threshold could be quite different.", "series": "Other records change the material, its ending, the modifier, its coverage, the kicked atoms or the angle.", "method": "Born–Oppenheimer molecular dynamics in plane-wave PAW DFT, with r²SCAN in VASP, a cutoff of 400 eV and no dipole correction. It has Γ alone, Gaussian smearing of 0.08 eV, whose free energy it follows, and the PAW files Cl, Ga_d, H and N.", "search": "The kicked atoms are given one common velocity, and the rest start still, at 0 K. Velocity Verlet moves them on VASP's forces, with no thermostat and a time step that keeps each move under about 0.1 Å. As bonds stretch, the electrons are solved again from spin-polarised starts, and a lower state is taken. A trial near the threshold then goes back to about where that state became the lower. The energy that it still gains is added to the outward motion of the kicked atoms and their ligands. A trial ends once the leading atom has turned back, or has come clear, with whatever it carries, by 2.5 Å more than the covalent radii's sum and at least 4 Å, or by 0.8 Å less once it's over the whole slab and pulled by under 0.2 eV/Å. One that does neither in 1.6 ps or 700 steps, or that nears the slab's next image, counts as not leaving. One that is clear counts as leaving if it has energy to spare. That is its kinetic energy along the normal, less the binding that remains and the numerical drift of the total energy, of which a hot molecule, or one with atoms that weren't kicked, is charged only its rise's share. The binding comes from the slab and the fragment calculated apart, each neutral and as it stands. Kicks are tried until one that takes it off and one that doesn't lie within 6%. That assumes that a stronger kick never does less, which can fail where the atom runs into others or can take them with it. Where that seemed likely, a weaker kick was tried too.", "limits": "This is one site and one direction, and counts only the first flight. What leaves is taken to be neutral, and the electrons stay in their lowest state that was found. Their total spin is free to change, which a real flight may be too quick for, and would then cost more. There are no vibrations, which would spread the threshold, and no spin–orbit coupling, which would lower it for a heavy open-shell atom. It isn't the ion energy at which sputtering begins, since an ion passes on only part of its energy, and that has to be turned outwards.", "check_against_measurements": "Three thresholds in r²SCAN were checked against electron-beam damage. A threshold's largest part is the energy to free an atom, which was checked by 24 elements' cohesive energies, without zero-point or spin–orbit terms. In r²SCAN those are a mean of 0.36 eV (6%) off, and the differences between elements 0.51 eV (25%), of which 94% have the right sign. The three thresholds meet the marks that were set beforehand, and those differences miss theirs, of 20%. Neither check has a surface of this sort, so it's unchecked.", "slab": "Ga₄₈Cl₉H₉N₄₈, over 105 Å². The slab was cut from the bulk crystal, with 4 bilayers, and H on three in four of the back's N atoms, which fills its bands. The lowest 2 bilayers and those H are held. The best arrangements from annealing with the learned potential PET-MAD-S were at most 0.01 eV lower in DFT. The slab is undoped, so the field of the crystal's spontaneous polarisation isn't screened by carriers. In the pattern that was calculated for this cell, two Cl in three lean into uneven bridges. Its lattice is r²SCAN+rVV10's, from our DFT code. Its free atoms were relaxed in r²SCAN in VASP, to a largest force of 0.04 eV/Å.", "threshold_in_r²SCAN": {"eV": 8.5, "between_eV": [8.269, 8.724], "found": "as the middle of those two kicks, to within 2.7%", "the_Ga_leaves_just_above_it_as": "GaCl₃"}, "the_kicked_atoms": {"about": "In r²SCAN, before the kick. Bonds are judged by distance, up to 1.25 times the covalent radii's sum, but none is counted between a compound's cations, and only one for an H on a non-metal. Bader's charges scatter by about 0.1 e between like atoms.", "kicked_mass_Da": 105.2, "depth_of_the_Ga_under_the_highest_atom_Å": 2.12, "bonds_to_the_rest_Å": {"Ga–N": [1.95, 1.97, 1.97], "Ga–Cl": [2.67], "Cl–Ga": [2.31]}, "bonds_within_the_group_Å": {"Ga–Cl": [2.6]}, "in_the_way": "Going straight, a kicked Ga would pass 1.90 Å from Cl 107. They're 2.67 Å apart at rest, and their covalent radii sum to 2.24. That atom is carried off too.", "Bader_charges_e": {"the_kicked_Ga": 1.63, "the_whole_group": 1.04, "mean_of_the_atoms_that_hold_it": {"Cl": -0.59, "Ga": 1.62, "N": -1.57}}, "the_slab's_gap_on_these_k_points_eV": 2.65}, "frozen_removal_energy": {"about": "The energy to take the kicked atoms far away with every atom frozen, theirs and the slab's, as single points on the r²SCAN structure. The slab and the free atoms are each neutral, and each the lowest that a few starting spins led to. The other methods start from r²SCAN's electronic states, and only rVV10 has long-range dispersion. Nothing relaxes, so it's more than a desorption energy.", "eV": {"r²SCAN": 7.63, "r²SCAN+rVV10": 8.11, "PBEsol": 7.73, "RPBE": 5.67, "HSE06": 7.65}, "the_methods": "agree that it costs energy", "spread_eV": 2.43, "spread_%_of_r²SCAN's": 31.9, "moments_in_r²SCAN_μB": {"free GaCl": 0, "the slab that is left": 2.0}}, "trials_in_r²SCAN": [{"kick_eV": 8.269, "outcome": "the Ga turned back", "after_fs": 575, "steps_calculated": 207, "highest_rise_of_the_group's_centre_Å": 3.73, "gained_by_changes_of_spin_state_eV": 0.01, "drift_of_the_total_energy_%_of_the_kick": 6.0}, {"kick_eV": 8.724, "outcome": "GaCl₃ leaves", "after_fs": 516, "steps_calculated": 186, "highest_rise_of_the_group's_centre_Å": 5.43, "binding_that_remains_eV": 0.02, "spare_eV": 0.28, "drift_of_the_total_energy_%_of_the_kick": 5.3}, {"kick_eV": 9.278, "outcome": "GaCl₃ leaves", "after_fs": 504, "steps_calculated": 182, "highest_rise_of_the_group's_centre_Å": 6.6, "binding_that_remains_eV": -0.03, "spare_eV": 0.69, "drift_of_the_total_energy_%_of_the_kick": 5.3}, {"kick_eV": 10.41, "outcome": "GaCl₃ leaves", "after_fs": 316, "steps_calculated": 116, "highest_rise_of_the_group's_centre_Å": 5.68, "binding_that_remains_eV": 0.15, "spare_eV": 1.04, "drift_of_the_total_energy_%_of_the_kick": 3.0}, {"kick_eV": 10.98, "outcome": "GaCl₃ leaves", "after_fs": 295, "steps_calculated": 109, "highest_rise_of_the_group's_centre_Å": 5.79, "kinetic_energy_along_the_normal_eV": 1.72, "binding_that_remains_eV": 0.29, "spare_eV": 1.24, "drift_of_the_total_energy_%_of_the_kick": 2.8}], "the_slowest_flight_that_left": {"about": "In r²SCAN, after the kick of 8.724 eV. The rise, the kinetic energy and the pull are along the normal, for the centre of mass of the kicked atoms with any ligands that hung on them, less any that have broken away. Their moment is that within the PAW spheres, which hold only part of it.", "columns": ["fs", "rise_Å", "kinetic_energy_eV", "the_cell's_potential_energy_eV", "pull_back_eV_per_Å", "moment_μB"], "rows": [[14.48, 0.56, 7.15, 1.43, 4.57, 0.0], [30.21, 1.07, 4.52, 3.56, 5.06, 0.0], [49.86, 1.56, 2.53, 4.61, 2.82, 0.0], [75.12, 2.04, 1.58, 6.2, 1.54, 0.0], [106.0, 2.5, 0.94, 6.47, 1.03, 0.0], [148.1, 3.02, 0.79, 6.54, 0.38, 0.0], [201.44, 3.51, 0.21, 6.34, -0.09, 0.0], [274.42, 4.01, 0.07, 6.71, 0.92, 0.0], [395.12, 4.5, 0.26, 6.79, -0.57, 0.0], [456.87, 5.01, 0.6, 6.38, -0.48, 0.0]], "hardest_pull_eV_per_Å": 5.37, "at_a_rise_of_Å": 0.9, "as_GaCl₃_comes_clear": {"angle_from_the_normal_deg": 40, "kinetic_energy_of_its_sideways_motion_eV": 0.31, "kinetic_energy_of_its_rotation_and_vibration_eV": 0.92, "kinetic_energy_of_the_slab_eV": 0.83, "largest_move_of_an_atom_of_the_slab_Å": 1.28}}, "tests_of_the_method": {"The frozen removal energy in r²SCAN on a shifted 2×2 mesh": {"eV": 7.76, "difference_eV": 0.13, "difference_%": 1.8}, "The frozen removal energy in r²SCAN with harder or semicore PAW files at 600 eV": {"eV": 7.64, "difference_eV": 0.01, "difference_%": 0.1}}, "structure": {"about": "In Å, with atoms counted from 0.", "cell": [[11.006, 0.0, 0.0], [-5.503, 9.531, 0.0], [0.0, 0.0, 25.5]], "symbols": ["N", "N", "N", "N", "N", "N", "N", "N", "N", "N", "N", "N", "Ga", "Ga", "Ga", "Ga", "Ga", "Ga", "Ga", "Ga", "Ga", "Ga", "Ga", "Ga", "N", "N", "N", "N", "N", "N", "N", "N", "N", "N", "N", "N", "Ga", "Ga", "Ga", "Ga", "Ga", "Ga", "Ga", "Ga", "Ga", "Ga", "Ga", "Ga", "N", "N", "N", "N", "N", "N", "N", "N", "N", "N", "N", "N", "Ga", "Ga", "Ga", "Ga", "Ga", "Ga", "Ga", "Ga", "Ga", "Ga", "Ga", "Ga", "N", "N", "N", "N", "N", "N", "N", "N", "N", "N", "N", "N", "Ga", "Ga", "Ga", "Ga", "Ga", "Ga", "Ga", "Ga", "Ga", "Ga", "Ga", "Ga", "H", "H", "H", "H", "H", "H", "H", "H", "H", "Cl", "Cl", "Cl", "Cl", "Cl", "Cl", "Cl", "Cl", "Cl"], "positions": [[-0.917, 4.766, 2.954], [-0.921, 7.943, 3.02], [-3.667, 9.528, 3.02], [1.836, 3.18, 3.02], [1.836, 6.351, 3.02], [4.586, 1.588, 2.954], [4.582, 4.766, 3.02], [4.586, 7.943, 2.954], [7.339, 0.003, 3.02], [7.339, 3.174, 3.02], [-3.667, 6.357, 3.02], [10.085, 1.588, 3.02], [-1.795, 6.286, 3.603], [3.708, 0.068, 3.603], [0.917, 1.588, 3.639], [0.838, 4.766, 3.603], [0.917, 7.943, 3.639], [3.708, 3.109, 3.603], [3.708, 6.422, 3.603], [3.708, 9.463, 3.603], [6.341, 1.588, 3.603], [6.42, 4.766, 3.639], [6.341, 7.943, 3.603], [-1.795, 3.245, 3.603], [-1.834, 6.354, 5.56], [3.668, 0.0, 5.56], [0.917, 1.588, 5.56], [0.917, 4.766, 5.56], [0.917, 7.943, 5.56], [3.668, 3.177, 5.56], [3.668, 6.354, 5.56], [9.171, 0.0, 5.56], [6.42, 1.588, 5.56], [6.42, 4.766, 5.56], [-4.586, 7.943, 5.56], [-1.834, 3.177, 5.56], [-0.917, 4.766, 6.198], [-0.917, 7.943, 6.198], [1.834, 0.0, 6.198], [1.834, 3.177, 6.198], [1.834, 6.354, 6.198], [4.586, 1.588, 6.198], [4.586, 4.766, 6.198], [4.586, 7.943, 6.198], [7.337, 0.0, 6.198], [7.337, 3.177, 6.198], [-3.668, 6.354, 6.198], [-0.917, 1.588, 6.198], [-0.906, 4.761, 8.156], [-0.919, 7.911, 8.138], [1.844, 0.002, 8.154], [1.827, 3.185, 8.154], [1.863, 6.369, 8.138], [4.575, 1.582, 8.156], [4.592, 4.734, 8.159], [4.584, 7.955, 8.156], [7.31, 0.018, 8.138], [7.361, 3.2, 8.159], [7.305, 6.365, 8.159], [10.085, 1.579, 8.154], [-1.862, 6.328, 8.787], [-1.818, 9.502, 8.791], [0.917, 1.589, 8.795], [0.933, 4.795, 8.791], [0.917, 7.943, 8.764], [3.654, 3.156, 8.829], [3.705, 6.343, 8.786], [9.137, 0.0, 8.791], [6.41, 1.627, 8.787], [6.419, 4.766, 8.833], [6.408, 7.966, 8.83], [-1.809, 3.175, 8.83], [-1.901, 6.287, 10.726], [-1.79, 9.431, 10.747], [0.916, 1.589, 10.732], [0.98, 4.856, 10.747], [0.916, 7.944, 10.7], [3.621, 3.109, 10.817], [3.758, 6.331, 10.725], [9.06, 0.012, 10.747], [6.392, 1.68, 10.726], [6.418, 4.766, 10.797], [6.381, 8.017, 10.818], [-1.753, 3.172, 10.818], [-0.836, 4.794, 11.449], [-0.894, 7.822, 11.356], [1.873, 0.048, 11.426], [1.772, 3.189, 11.425], [1.925, 6.437, 11.355], [4.566, 1.503, 11.449], [4.584, 4.711, 11.437], [4.518, 8.001, 11.449], [7.218, 0.041, 11.356], [7.383, 3.206, 11.438], [7.286, 6.381, 11.438], [10.109, 1.531, 11.426], [-0.906, 7.943, 2.0], [1.829, 0.01, 2.0], [1.829, 3.168, 2.0], [1.829, 6.364, 2.0], [4.597, 4.766, 2.0], [1.829, 9.522, 2.0], [7.332, 3.186, 2.0], [7.332, 6.345, 2.0], [-0.906, 1.588, 2.0], [-0.54, 6.61, 13.284], [2.756, 0.951, 13.331], [0.553, 3.503, 13.332], [2.805, 7.35, 13.283], [4.392, 4.319, 13.572], [5.994, 0.341, 13.285], [7.82, 3.236, 13.572], [7.047, 6.747, 13.572], [10.448, 0.322, 13.333]], "held_atoms": [0, 1, 2, 3, 4, 5, 6, 7, 8, 9, 10, 11, 12, 13, 14, 15, 16, 17, 18, 19, 20, 21, 22, 23, 24, 25, 26, 27, 28, 29, 30, 31, 32, 33, 34, 35, 36, 37, 38, 39, 40, 41, 42, 43, 44, 45, 46, 47, 96, 97, 98, 99, 100, 101, 102, 103, 104], "kicked_atoms": [84, 105], "direction_of_the_kick": [0, 0, 1], "moves_of_over_0.2_Å_by_the_end_of_the_trial_at_8.724_eV": {"N 72": [-0.09, 0.21, -0.1], "N 75": [0.14, -0.13, 0.07], "N 77": [0.23, 0.09, -0.03], "Ga 84": [-2.31, -0.88, 5.68], "Ga 87": [0.21, -0.06, -0.11], "Ga 93": [0.07, 0.05, -0.3], "Cl 105": [-4.0, -1.98, 4.92], "Cl 106": [-0.18, 1.27, 0.02], "Cl 107": [-2.08, 1.74, 3.29], "Cl 109": [0.6, 0.68, 0.12], "Cl 110": [-0.32, -0.06, -0.04], "Cl 111": [-0.32, -0.74, 2.1], "Cl 112": [0.38, 0.67, -0.04], "Cl 113": [-0.18, 0.86, 0.13]}}, "run_times": ["r²SCAN relaxation in VASP (114 atoms): 942 s on 32 vCPUs (AMD EPYC).", "single point in VASP (r²SCAN), 10 runs (110 to 114 atoms): 73 to 814 s each on 32 vCPUs (AMD EPYC, Intel Xeon).", "single points of a free atom or molecule in VASP, in several spin states (r²SCAN), 6 runs (2 to 4 atoms): 52 to 170 s each on 16 vCPUs (AMD EPYC, Intel Xeon).", "a leg of a r²SCAN trajectory in VASP, 18 runs (114 atoms): 280 to 5,017 s each on 32 vCPUs (AMD EPYC, Intel Xeon).", "single points in VASP (r²SCAN, r²SCAN+rVV10, PBEsol, RPBE), 2 runs (112 to 114 atoms): 321 to 432 s each on 32 vCPUs (AMD EPYC).", "single points of a free atom or molecule in VASP, in several spin states (r²SCAN, r²SCAN+rVV10, PBEsol, RPBE) (2 atoms): 85 s on 16 vCPUs (Intel Xeon).", "r²SCAN single point in VASP, with Bader's charges by critic2 (114 atoms): 135 s on 32 vCPUs (AMD EPYC).", "single points in VASP (r²SCAN, HSE06), 2 runs (112 to 114 atoms): 995 to 2,003 s each on 32 vCPUs (Intel Xeon).", "single points of a free atom or molecule in VASP, in several spin states (r²SCAN, HSE06) (2 atoms): 122 s on 16 vCPUs (Intel Xeon)."]}